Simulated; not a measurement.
{"formula": "Cs3Np3SnS8", "space_group": "R-3m", "property": "Mössbauer parameters", "of": {"nucleus": "237Np"}, "method": {"name": "r²SCAN+rVV10", "program": "dft", "known_error": "In our tests its isomer shifts missed 6 measured ones by 6 mm/s on average, of a range of 92."}, "notes": ["The parameters are for atoms at rest. They are calculated with harder PAW data than usual. Velocities are for the γ ray of 59.54 keV. The coupling is eQVzz, for the ground level's tabulated quadrupole moment Q of +3886 mb (Stone, IAEA, INDC(NDS)-0833, 2021).", "The isomer shift is against NpAl₂, from the density at the nucleus by a straight line that is fitted to the measured shifts of 6 sites. So few sites, of which only one is in a metal, make the known error itself unsure. The one of Np(VI) was missed by 16 mm/s when it was left out of the fit. We haven't compared this nucleus's calculated couplings with measured ones.", "Spin–orbit coupling is left out, which can move the gradients at and beside Np and Sn. In our tests it moved some heavy elements' by next to nothing, and Bi's in Bi₂Se₃ by over half.", "The gradients are those of the magnetic state, whose order, uneven filling of the orbitals or slight distortion can give a site a gradient or an asymmetry that the structure's symmetry forbids.", "The remaining notes are on the crystal's structure and ground state.", "A partly filled 5f shell has several states in r²SCAN, and a calculation can end in one that is up to 0.1 eV per atom above the lowest, with another gap and another ranking of the magnetic orders.", "The ground state's moments on neptunium are the spins alone, without the orbital moments that spin–orbit coupling brings. The real moments on neptunium, and their order, may be quite different, or they may vanish.", "r²SCAN puts the filled 5f levels of neptunium too high and the empty ones too low, which can close a gap.", "r²SCAN+rVV10 can give a metal moments that are too large, or that the real one lacks, and can choose the wrong order."], "caution": "The crystal's structure or ground state is in some doubt; see the notes after the results.", "values": {"sites": {"Np": {"isomer_shift_mm_per_s": 12, "quadrupole_coupling_mm_per_s": null}}}, "structure": {"cell": {"a": 8.18, "c": 24.239}, "sites": [["Cs", "9d", 0.5, 0, 0.5], ["Np", "9e", 0.5, 0, 0], ["Sn", "3a", 0, 0, 0], ["S", "6c", 0, 0, 0.2724], ["S", "18h", 0.17, 0.83, 0.6078]], "relaxed_in": "r²SCAN+rVV10", "starting_structure": "a calculated one from the Alexandria database"}, "ground_state": {"method": "r²SCAN+rVV10", "program": "dft", "energy_above_hull_meV_per_atom": 52, "magnetic_order": "antiferromagnetic", "kind_of_order_is_decided_in_this_method": false}, "notes_on_the_results": {"notes": ["At Np the calculation gives a quadrupole coupling eQVzz of +44.33 mm/s, from Vzz = +22.7 along c and η = 0.47, with Vzz in 10²¹ V/m².", "No quadrupole coupling is given as a value, since the f shell may be partly filled, and this calculation can't be relied on for which of its orbitals are filled.", "No hyperfine field is given, since at Np it usually comes mostly from the 5f electrons' orbital moment, which needs spin–orbit coupling.", "The remaining notes are on the crystal's structure and ground state.", "The magnetic order is undecided, since the lowest states are too close to rank with confidence.", "Spin–orbit coupling takes the ground state's density of states at the Fermi level from 0.32 to 0.41 per eV per atom."]}, "run_times": {"this_property": ["r²SCAN+rVV10 single point with electric field gradients, 2 runs (30 atoms, spin-polarised, 800 eV cutoff): 5.9 min (50 k-points) and 9.1 min (196 k-points) on 32 vCPUs (Intel Xeon)."]}}